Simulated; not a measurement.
{"material": "amorphous SiO₂/largely crystalline HfO₂ with an oxide layer of 75% Sr and 25% In", "family": "dipole layers between amorphous silica and largely crystalline hafnia", "design": {"dopant": "Sr", "codopant": "In", "share": 25}, "added_cations_1e14_per_cm2": {"In": 1.81, "Sr": 5.44}, "method": "Learned potentials made this structure. NEP89 quenched the two films, and PET-MAD relaxed them, and then, with every mass set to 25 u, melted the middle of the stack at 5000 K, held it at 3200 K for 4.5 ps, cooled it to 1400 K in 9 ps and then to 100 K, and relaxed it. r²SCAN at 500 eV (PAW, Γ point, dipole correction) then relaxed it for up to 12 steps, towards 0.12 eV/Å. Atoms tagged 0 stayed where the potentials put them, and those tagged 2 moved as one body. The undoped stacks' and crystalline oxides' values were calculated beforehand in the DFT code, with the same PAW files. A threshold shift is the vacuum step of a blank, which is the same stack with a layer of HfO₂, less this stack's.", "check_against_measurements": "This method missed its check: for six elements, differences between mean shifts were 0.32 V off, where 0.25 was allowed and predicting no change gives 0.44. That supports a large change's direction, and not its size. The other quantities are unchecked. No measured shift was compared for In. Measured with Sr alone, in other stacks: the most negative of five caps of unknown dose (Kirsch et al., Applied Physics Letters, 2008), whose shifts were 0.25 to 0.6 V in size (Sivasubramani et al., VLSI Symposium 2007).", "limits": "There is no silicon channel, gate metal or fixed charge, and the layer was put at the interface by hand. The potentials have no explicit long-range electrostatics. PET-MAD's energies favour large dipoles more than r²SCAN's do, so it probably exaggerates differences between layers. The slab's free faces can set its gap. The melt's height is fixed by an assumed volume for each oxide, which the added thickness mostly repeats.", "note": "This is one small glass. Its step scatters from glass to glass by 0.6 to 1.2 V, depending on the layer, so only the mean of many is a prediction. A state's shares are as the DFT code divides it among the atoms, and another division would give other shares.", "zero_of_the_shifts": "The blank only adds HfO₂ to HfO₂, which should shift nothing, yet its vacuum step lies 0.26 ± 0.05 V from that of the stack with no layer, for an unknown cause. So the zero of these shifts is unsure by about that much, and those from the blank were mostly more negative than the measured ones.", "threshold_shift_of_all_cells_V": {"mean": -1.067, "standard_error": 0.08, "cells": 127, "mean_from_the_stack_with_no_layer": -0.805}, "r2SCAN": {"vacuum_step_hafnia_less_silica_eV": 0.808, "slab_gap_eV": 2.085, "highest_filled_state_shares": {"O": 0.95, "Si": 0.0, "Hf": 0.04, "Sr": 0.0, "In": 0.0}, "lowest_empty_state_shares": {"O": 0.53, "Si": 0.06, "Hf": 0.0, "Sr": 0.03, "In": 0.38}, "threshold_shift_V": -2.485, "largest_force_left_eV_per_angstrom": 0.509, "dopants": {"In": {"effective_coordination_number": 5.0, "oxygen_bond_angstrom": 2.117, "share_of_its_oxygens_on_Si": 0.36, "share_of_its_oxygens_on_Hf": 0.64}, "Sr": {"effective_coordination_number": 4.95, "oxygen_bond_angstrom": 2.496, "share_of_its_oxygens_on_Si": 0.32, "share_of_its_oxygens_on_Hf": 0.72}}, "Si_O_Si_bridges": 45, "oxygens_on_one_Si": 7, "O_O_bonds": 0}, "structure_from_the_learned_potentials": {"cell_angstrom": [10.5, 10.5, 29.0], "elements": "O O O O Si O O Si Si Si O O Si O O O O Si Si O O O O O Si Si O Si O O O O O Si Si Si O Si Si Si Si O O O O O O Si O O O O O O O O O O Si Si Si O O Si O O Si O O O Si O O O Hf O O Hf O O O Hf O O Hf O Hf Hf O O O O Hf Hf Hf O O O Hf Hf O O O O O O O Hf Hf Hf Hf O O Hf Hf O O O O Hf O O Hf Hf O Hf O Hf O O O Hf O O O O O O Hf O O O O O O O Sr O O Sr O Sr Sr O O Sr O In Sr O In", "tags": "01001011111001110110111010011010100000000111001001101010000100000110111021211212122221222112111221122222221111111222111112112112121212122222121111111111111111111", "positions_angstrom": [[6.782, 2.084, 7.377], [9.299, 8.581, 10.44], [2.41, 1.189, 8.174], [6.141, 0.869, 5.137], [1.102, 6.864, 11.874], [6.708, 7.78, 6.406], [2.891, 8.338, 15.446], [1.163, 10.009, 12.101], [10.329, 5.313, 9.643], [5.473, 7.069, 10.773], [3.394, 2.267, 12.469], [4.824, 8.987, 5.258], [7.979, 6.825, 6.824], [3.857, 1.122, 10.249], [4.668, 6.331, 9.598], [0.947, 6.298, 10.296], [10.348, 5.186, 8.059], [2.574, 0.403, 9.59], [8.398, 7.472, 9.712], [9.706, 1.882, 7.78], [1.459, 0.484, 10.809], [5.336, 0.621, 12.214], [8.868, 5.959, 10.115], [5.014, 4.557, 7.574], [5.989, 10.062, 11.186], [10.426, 5.354, 6.444], [1.465, 5.712, 5.992], [2.544, 1.598, 13.699], [2.327, 9.358, 9.097], [2.702, 5.34, 8.27], [10.232, 4.002, 10.61], [10.083, 3.88, 5.887], [2.052, 0.062, 13.327], [9.359, 0.531, 8.614], [7.016, 2.098, 5.764], [4.957, 0.007, 5.865], [5.346, 5.989, 5.316], [6.513, 0.741, 8.234], [1.21, 9.049, 7.898], [5.143, 7.518, 5.925], [9.977, 2.309, 6.233], [5.642, 5.99, 11.998], [7.494, 9.829, 11.818], [10.201, 6.544, 12.644], [9.336, 6.486, 5.948], [7.905, 10.429, 8.253], [5.089, 8.659, 11.185], [2.366, 6.455, 7.143], [0.948, 1.643, 5.898], [6.907, 7.495, 10.18], [6.196, 0.512, 9.839], [7.331, 5.355, 7.013], [1.473, 8.45, 11.85], [8.602, 1.874, 5.424], [3.877, 3.77, 9.963], [1.222, 7.476, 7.688], [6.362, 3.542, 5.364], [3.753, 7.246, 6.789], [2.174, 0.802, 6.578], [5.913, 4.492, 12.736], [5.979, 4.816, 6.294], [10.334, 9.829, 8.173], [5.356, 10.391, 7.463], [4.13, 4.898, 8.891], [1.809, 9.721, 6.55], [2.284, 6.004, 12.509], [4.633, 1.93, 11.489], [3.577, 0.885, 5.758], [9.268, 0.722, 10.224], [7.497, 4.471, 13.182], [8.996, 9.974, 11.234], [8.545, 7.534, 8.143], [7.597, 5.599, 22.036], [0.387, 4.447, 18.381], [2.345, 6.718, 22.333], [9.302, 9.59, 20.032], [2.438, 1.776, 20.246], [9.347, 1.466, 22.334], [5.752, 0.142, 16.209], [7.595, 8.125, 21.844], [5.805, 4.219, 20.173], [4.095, 4.134, 23.433], [4.087, 2.878, 21.85], [5.845, 8.091, 23.796], [2.345, 1.469, 22.334], [4.103, 6.769, 18.235], [5.847, 6.716, 22.328], [4.094, 9.383, 23.431], [2.348, 5.284, 23.863], [9.462, 0.836, 16.453], [4.182, 1.627, 18.102], [0.592, 8.124, 21.847], [7.648, 8.342, 19.665], [1.024, 8.65, 16.468], [4.183, 3.019, 19.671], [5.848, 5.282, 23.856], [0.593, 2.875, 21.852], [5.816, 6.933, 20.259], [5.883, 0.273, 18.346], [5.846, 1.467, 22.333], [9.346, 2.839, 23.804], [2.343, 8.091, 23.802], [5.845, 0.031, 23.859], [2.346, 0.033, 23.86], [4.095, 0.352, 22.041], [7.595, 2.875, 21.849], [2.527, 4.207, 19.745], [5.898, 5.655, 18.692], [7.424, 3.004, 19.691], [0.769, 3.089, 19.763], [4.013, 8.208, 19.679], [4.076, 9.518, 17.912], [3.592, 1.376, 14.913], [0.595, 9.38, 23.431], [7.596, 9.379, 23.429], [9.346, 0.029, 23.861], [1.968, 0.091, 16.501], [4.498, 4.271, 17.972], [5.83, 1.644, 20.15], [9.31, 0.541, 18.412], [7.555, 4.437, 18.286], [7.596, 0.35, 22.042], [2.406, 5.502, 18.175], [3.807, 10.043, 15.942], [9.345, 8.088, 23.799], [0.55, 8.247, 19.749], [0.674, 1.67, 18.385], [7.597, 4.133, 23.429], [7.416, 1.691, 18.182], [9.345, 5.282, 23.858], [2.284, 6.911, 20.2], [0.596, 4.131, 23.436], [9.378, 6.99, 20.03], [5.844, 2.842, 23.801], [1.126, 7.165, 17.857], [0.596, 0.348, 22.041], [0.598, 5.597, 22.042], [2.344, 2.842, 23.806], [9.348, 6.716, 22.329], [4.087, 8.127, 21.847], [9.306, 2.121, 20.065], [4.095, 5.601, 22.041], [7.234, 7.095, 18.086], [5.804, 9.391, 19.811], [2.26, 4.802, 16.358], [1.332, 2.611, 13.857], [3.304, 6.036, 14.626], [2.33, 9.385, 19.92], [5.687, 3.18, 11.736], [2.018, 3.869, 11.439], [0.3, 9.525, 18.132], [9.287, 6.044, 17.481], [8.09, 9.73, 15.549], [7.698, 9.694, 18.036], [9.874, 8.084, 15.714], [5.17, 2.862, 16.069], [5.046, 4.411, 14.077], [9.054, 4.978, 12.117], [0.737, 2.606, 16.19], [10.058, 10.131, 12.443], [2.37, 0.428, 18.591]]}, "structure_after_r2SCAN": {"cell_angstrom": [10.5, 10.5, 29.0], "elements": "O O O O Si O O Si Si Si O O Si O O O O Si Si O O O O O Si Si O Si O O O O O Si Si Si O Si Si Si Si O O O O O O Si O O O O O O O O O O Si Si Si O O Si O O Si O O O Si O O O Hf O O Hf O O O Hf O O Hf O Hf Hf O O O O Hf Hf Hf O O O Hf Hf O O O O O O O Hf Hf Hf Hf O O Hf Hf O O O O Hf O O Hf Hf O Hf O Hf O O O Hf O O O O O O Hf O O O O O O O Sr O O Sr O Sr Sr O O Sr O In Sr O In", "tags": "01001011111001110110111010011010100000000111001001101010000100000110111021211212122221222112111221122222221111111222111112112112121212122222121111111111111111111", "positions_angstrom": [[6.782, 2.084, 7.377], [9.075, 8.686, 10.478], [2.41, 1.189, 8.174], [6.141, 0.869, 5.137], [1.01, 6.978, 11.864], [6.708, 7.78, 6.406], [1.788, 8.485, 14.992], [1.038, 10.115, 12.019], [10.124, 5.436, 9.635], [5.373, 7.266, 10.746], [3.208, 2.561, 12.289], [4.824, 8.987, 5.258], [7.979, 6.825, 6.824], [3.781, 1.132, 10.246], [4.549, 6.309, 9.698], [0.768, 6.414, 10.27], [10.348, 5.186, 8.059], [2.532, 0.405, 9.583], [8.222, 7.586, 9.692], [9.706, 1.882, 7.78], [1.326, 0.522, 10.687], [5.263, 1.026, 12.116], [8.667, 6.077, 10.135], [5.014, 4.557, 7.574], [5.841, 10.341, 11.189], [10.426, 5.354, 6.444], [1.465, 5.712, 5.992], [2.164, 1.95, 13.39], [2.333, 9.354, 9.084], [2.702, 5.34, 8.27], [10.042, 4.116, 10.573], [10.083, 3.88, 5.887], [1.979, 0.273, 13.17], [9.359, 0.531, 8.614], [7.016, 2.098, 5.764], [4.957, 0.007, 5.865], [5.346, 5.989, 5.316], [6.513, 0.741, 8.234], [1.21, 9.049, 7.898], [5.143, 7.518, 5.925], [9.977, 2.309, 6.233], [5.717, 6.305, 12.002], [7.338, 10.045, 11.852], [10.139, 6.622, 12.654], [9.336, 6.486, 5.948], [7.905, 10.429, 8.253], [5.011, 8.874, 11.175], [2.366, 6.455, 7.143], [0.948, 1.643, 5.898], [6.674, 7.7, 9.89], [6.161, 0.679, 9.801], [7.331, 5.355, 7.013], [1.343, 8.565, 11.778], [8.602, 1.874, 5.424], [3.93, 3.634, 9.883], [1.222, 7.476, 7.688], [6.362, 3.542, 5.364], [3.753, 7.246, 6.789], [2.174, 0.802, 6.578], [5.789, 4.792, 12.777], [5.979, 4.816, 6.294], [10.334, 9.829, 8.173], [5.356, 10.391, 7.463], [4.13, 4.898, 8.891], [1.809, 9.721, 6.55], [2.24, 6.152, 12.436], [4.48, 2.322, 11.286], [3.577, 0.885, 5.758], [9.188, 0.796, 10.204], [7.373, 4.663, 13.244], [8.845, 10.101, 11.261], [8.545, 7.534, 8.143], [6.466, 5.732, 21.498], [-0.839, 4.831, 18.215], [1.214, 6.852, 21.794], [8.2, 9.771, 19.49], [1.296, 1.906, 19.702], [8.216, 1.6, 21.796], [4.696, 0.151, 15.705], [6.463, 8.259, 21.306], [4.678, 4.356, 19.653], [2.964, 4.268, 22.894], [2.956, 3.011, 21.311], [4.714, 8.224, 23.257], [1.213, 1.603, 21.796], [2.924, 6.81, 17.649], [4.716, 6.85, 21.789], [2.963, 9.517, 22.892], [1.216, 5.418, 23.324], [8.296, 1.068, 15.87], [3.08, 1.671, 17.618], [-0.539, 8.258, 21.308], [6.52, 8.479, 19.14], [-0.073, 8.838, 15.93], [3.093, 3.128, 19.091], [4.717, 5.416, 23.318], [-0.538, 3.009, 21.313], [4.662, 7.061, 19.704], [4.741, 0.358, 17.861], [4.715, 1.6, 21.794], [8.215, 2.973, 23.266], [1.212, 8.225, 23.264], [4.714, 0.164, 23.321], [1.215, 0.166, 23.322], [2.964, 0.486, 21.502], [6.464, 3.008, 21.31], [1.462, 4.311, 19.143], [4.787, 5.758, 18.157], [6.302, 3.146, 19.175], [-0.35, 3.253, 19.267], [2.877, 8.305, 19.127], [2.934, 9.611, 17.355], [2.837, 1.907, 14.819], [-0.536, 9.514, 22.893], [6.465, 9.513, 22.891], [8.215, 0.163, 23.323], [0.864, 0.323, 15.873], [3.636, 4.263, 17.318], [4.737, 1.769, 19.621], [8.198, 0.766, 17.822], [6.471, 4.574, 17.769], [6.465, 0.484, 21.504], [1.038, 5.759, 17.817], [2.725, 10.242, 15.418], [8.213, 8.222, 23.26], [-0.643, 8.516, 19.241], [-0.439, 1.972, 17.76], [6.466, 4.266, 22.891], [6.22, 1.872, 17.608], [8.213, 5.416, 23.32], [1.169, 7.033, 19.652], [-0.535, 4.265, 22.897], [8.214, 7.189, 19.498], [4.713, 2.976, 23.262], [-0.137, 7.446, 17.397], [-0.535, 0.482, 21.503], [-0.534, 5.73, 21.504], [1.213, 2.975, 23.268], [8.216, 6.849, 21.791], [2.956, 8.26, 21.308], [8.183, 2.237, 19.497], [2.963, 5.734, 21.503], [6.07, 7.257, 17.536], [4.651, 9.504, 19.294], [0.92, 5.055, 15.977], [0.838, 2.827, 13.192], [2.755, 6.121, 14.892], [1.212, 9.519, 19.378], [5.556, 3.528, 11.738], [1.87, 4.131, 11.217], [-0.735, 9.856, 17.591], [8.143, 6.208, 16.994], [6.938, 9.829, 15.052], [6.613, 9.87, 17.547], [8.783, 8.299, 15.165], [4.902, 2.896, 15.757], [4.831, 4.78, 14.045], [8.967, 5.056, 12.17], [-0.162, 2.645, 15.512], [9.958, 10.252, 12.42], [1.203, 0.586, 18.044]]}, "run_times": ["melt and quench of 2 cells with the learned potential PET-MAD, 64 runs (161 atoms): 3,834 to 8,552 s each on 4 vCPUs (AMD EPYC).", "r²SCAN relaxation, 128 runs (161 atoms): 103 to 1,333 s each on 16 vCPUs (AMD EPYC, Intel Xeon).", "HSE06 single point, 4 runs (161 atoms): 414 to 574 s each on 16 vCPUs (AMD EPYC)."]}